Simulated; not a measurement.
{"formula": "Ca2GeO4", "space_group": "I4/mmm", "property": "vacancy", "of": {"defect": "Ca vacancy", "charge": 0}, "method": {"name": "r²SCAN supercell, relaxed in a fixed cell", "program": "dft", "known_error": "In 25 pure metals the vacancy's energy was 0.3 eV from the measured one on average and up to 1.1 eV off, and five vacancies other than O's in compounds with a gap were 0.2 to 1.1 eV too low; no alloy or metallic compound was checked, and of magnetic compounds only two oxides, whose O vacancies were 0.3 and 0.9 eV too high."}, "notes": ["It is in a supercell of 84 atoms that repeats every 10.6 Å.", "In the compound the chemical potential of Ca is at most its element's, and wherever it is lower, the vacancy costs less by as much.", "Only the neutral defect was calculated, though in a crystal with a gap a charged one may cost less.", "The remaining notes are on the crystal's structure and ground state.", "A real form can lie above another if it is made at high pressure or temperature. DFT can also misrank two forms, as r²SCAN puts rutile above anatase, and hcp Co above bcc.", "The gap in r²SCAN is typically 20 to 30% too narrow, by our tests."], "caution": "Some of these results are doubtful; see the notes after them.", "structure": {"cell": {"a": 3.73, "c": 11.706}, "sites": [["Ca", "4e", 0, 0, 0.3543], ["Ge", "2a", 0, 0, 0], ["O", "4c", 0, 0.5, 0], ["O", "4e", 0, 0, 0.1614]], "relaxed_in": "r²SCAN", "starting_structure": "a calculated one from the Materials Project"}, "values": {"formation_energy_with_its_atom_put_in_its_element_eV": 9.07, "the_same_with_no_atom_moved_eV": 10.37, "element_as": "fcc Ca (space group Fm-3m)", "change_of_net_moment_muB": null}, "ground_state": {"method": "r²SCAN", "program": "dft", "energy_above_hull_meV_per_atom": 99, "magnetic_order": "none"}, "notes_on_the_results": {"notes": ["Another defect let the crystal relax to a form that is 4 meV per atom lower, so the crystal is unstable at 0 K.", "Relaxing moves the nearest atoms: 9 O by between 0.11 Å inwards and 0.21 Å outwards. The distances that shorten by 0.4 Å or more, to under 3.6 Å, are 8 O–O from 3.73 to 3.29 Å.", "It has a moment of 1.60 μB. This cell's electrons don't divide between the spins in whole numbers, as a lone defect's would, so its moment is unsure. The crystal's gap in r²SCAN is 4.03 eV, and the vacancy leaves 2.0 holes in the valence band or near it. Electrons or holes crowd the band of so small a cell, and an estimate of that, 0.39 eV, has been taken off the energy. Even so, the vacancy's energy can lie 0.5 eV from a lone one's.", "Many real oxides, nitrides and halides trap a hole on one or two anions beside a cation's vacancy, and a functional without exact exchange tends to spread it. So such a vacancy's empty levels may lie much deeper in the gap, and nothing here shows that it is a shallow acceptor.", "The vacancy is set against the supercell relaxed without it, which lies 0.20 eV under the undistorted crystal. A learned potential (PET-OMat) finds the crystal itself ready to distort, as DFT does, so DFT started from the undistorted crystal. There was no general search for other minima, and one may be lower. Four further starting structures for DFT had a new bond between two of the vacancy's anions. One of those gave the lowest form, though those anions moved apart again. Its lead over the other forms may include the crystal's own gain. Also relaxed: the same site from a starting structure with bonded anions, 0.32 eV higher, but 0.07 eV lower without our estimates for crowded bands (its largest move is O's 1.86 Å, its shortest new contact is O–O at 1.49 Å and its highest filled level lies about 0.7 eV above the valence band); the same site from the undistorted crystal, 0.24 eV higher (its largest move is O's 0.21 Å); the same site from a starting structure with bonded anions, 0.75 eV higher (its largest move is O's 0.79 Å and its shortest new contact is O–O at 1.54 Å); the same site from a starting structure with bonded anions, 2.02 eV higher.", "The remaining notes are on the crystal's structure and ground state.", "The crystal lies 99 meV per atom above another structure of this formula, a measured one (COD 2104154) in space group Pnma."]}, "run_times": {"this_property": ["The learned potential PET-OMat, relaxations of a supercell with a vacancy (83 atoms, 1 defect position): 86 s on 16 vCPUs (AMD EPYC).", "r²SCAN relaxation in a fixed cell, 8 runs (8 k-points): from 37 s (83 atoms, 6 steps) to 4.5 min (83 atoms, spin-polarised, 6 steps) on 16 vCPUs, summing to 16 min.", "r²SCAN single point, 14 runs: from 32 s (83 atoms, 16 k-points) to 3.9 min (83 atoms, 16 k-points, spin-polarised) on 16 vCPUs, summing to 24 min.", "r²SCAN single point, 2 runs (7 atoms): 6 s (96 k-points) and 6 s (192 k-points) on 4 vCPUs (AMD EPYC).", "Together these used 11 vCPU-hours.", "Its runs, timed or not, include those on the perfect crystal, but not any shared ones behind its element's energy."]}}